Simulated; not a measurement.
{"formula": "SrCa2HgF8", "space_group": "Pmmm", "property": "band gap", "method": {"name": "HSE06, without phonons or spin–orbit coupling, but for the values that name the coupling", "program": "dft"}, "notes": ["The change that spin–orbit coupling makes to the gap is from HSE06 made self-consistent with it."], "structure": {"cell": {"a": 3.93, "b": 5.586, "c": 7.826}, "sites": [["Sr", "1a", 0, 0, 0], ["Ca", "2t", 0.5, 0.5, 0.2541], ["Hg", "1c", 0, 0, 0.5], ["F", "2o", 0.5, 0.2642, 0], ["F", "2p", 0.5, 0.2547, 0.5], ["F", "4u", 0, 0.2601, 0.256]], "relaxed_in": "r²SCAN", "starting_structure": "a calculated one from the Alexandria database"}, "values": {"band_gap_eV": 5.29, "gap_type": "direct", "valence_top_at": "Γ", "conduction_bottom_at": "Γ", "least_direct_gap_eV": 5.29, "band_gap_with_spin_orbit_eV": 5.1, "least_direct_gap_with_spin_orbit_eV": 5.1}, "ground_state": {"method": "r²SCAN", "program": "dft", "energy_above_hull_meV_per_atom": 10, "band_gap_eV": 3.88, "band_gap_with_spin_orbit_eV": 3.69, "magnetic_order": "none"}, "notes_on_the_results": {"on_the_method": {"known_error": "In our tests on ten ionic halides to which it gave 4 to 6 eV, HSE06 was 1.1 to 2.6 eV narrower than the measured band gap."}}, "run_times": {"this_property": ["HSE06 single point, 2 runs (12 atoms): 11 s (32 k-points) and 13 s (45 k-points) on 16 vCPUs (Intel Xeon).", "HSE06+SOC single point (12 atoms, 45 k-points): 62 s on 16 vCPUs (Intel Xeon).", "Together these used 23 vCPU-minutes."]}}